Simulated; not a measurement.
{"formula": "CuAlTe2", "space_group": "I-42d", "property": "an insulator's quasiparticle gap, as photoemission measures it", "method": {"name": "G₀W₀, starting from the crystal as relaxed in r²SCAN+rVV10", "program": "dft", "settings": {"start": "r²SCAN"}, "as_run": ["G₀W₀ from r²SCAN, by the DFT code, on the structure that r²SCAN+rVV10 relaxed in the DFT code, with the screening's full dependence on frequency and without spin–orbit coupling or phonons."], "by_quantity": ["band gap, least direct gap: G₀W₀ from r²SCAN"], "in_general": "One step of many-body perturbation theory corrects a starting functional's band edges for screened exchange and correlation. Excitons, phonons and spin–orbit coupling, which usually lower absorption edges, are left out. Started from r²SCAN it averaged 0.1 eV above 24 simple solids' measured gaps, and started from HSE06 0.3, scattering by 0.2. Those tests extrapolated the basis, where this calculation takes the DFT code's correction for it, and their errors needn't hold where compact d or f levels form a band edge. The DFT code calculates the quasiparticle levels. Our own scripts extrapolate them in k-points, apply the DFT code's correction for the incomplete basis, interpolate the corrections onto the crystal's denser bands, and for heavy atoms may estimate spin–orbit coupling from its effect in r²SCAN."}, "notes": ["G₀W₀ from r²SCAN, by the DFT code, on the structure that r²SCAN+rVV10 relaxed in the DFT code, with the screening's full dependence on frequency and without spin–orbit coupling or phonons."], "caution": "Some of these results are doubtful; see the notes after them.", "structure": {"cell": {"a": 6.014, "c": 11.955}, "sites": [["Cu", "4a", 0, 0, 0], ["Al", "4b", 0, 0, 0.5], ["Te", "8d", 0.2408, 0.25, 0.125]], "relaxed_in": "r²SCAN+rVV10", "starting_structure": "a calculated one from the Materials Project"}, "values": {"band_gap_by_G₀W₀_from_r²SCAN_in_eV": 2.39, "least_direct_gap_by_G₀W₀_from_r²SCAN_in_eV": 2.39, "excess_of_the_least_direct_gap_over_the_band_gap_by_G₀W₀_from_r²SCAN_in_eV": 0}, "notes_on_the_results": {"notes": ["Band gap by G₀W₀: 2.39 eV, direct, at Γ.", "In r²SCAN without rVV10, G₀W₀'s two edge states lie 1.72 eV apart. With bare exact exchange in place of r²SCAN's exchange and correlation they would lie 9.2 eV apart, so screening takes back 6.8 eV. The quasiparticles' weights Z are 0.75 at the top and 0.79 at the bottom.", "Convergence: 108 k-points, with the screening and the empty bands cut off at 100 eV, give an unconverged 2.11 eV between the final edge states. Extrapolating the mesh, from 32 and 108 points, changes that by +0.01 eV. The DFT code's own correction for the incomplete basis, taken from two further runs on that finer mesh, one without it and one with it and with the program's own choice of bands and screening cutoff, changes those states' separation by +0.27 eV. The numerical error is about ±0.25 eV, mostly from the basis. That error's share from the basis isn't measured for this crystal, but is taken as 40% of the correction, and at least 0.25 eV.", "The compact d levels of Cu converge very slowly with the basis in GW, so where they form a band edge, the gap rests on the DFT code's correction for that basis, and may be off by a few tenths of an eV. Spin–orbit coupling narrows r²SCAN's gap by 0.15 eV, and with its effect on each edge G₀W₀ would give about 2.24 eV."], "on_the_method": {"caveats": ["The compact d levels of Cu converge very slowly with the basis in GW, so where they form a band edge, the gap rests on the DFT code's correction for that basis, and may be off by a few tenths of an eV.", "The numerical error is about ±0.25 eV, mostly from the basis. That error's share from the basis isn't measured for this crystal, but is taken as 40% of the correction, and at least 0.25 eV."], "uncertainty_of_the_calculation": {"band gap": "0.25 eV"}}}, "run_times": {"this_calculation": ["G₀W₀@r²SCAN quasiparticle energies with their ground state, 2 runs (8 atoms, 545 bands, 100 eV screening cutoff): 25 s (16 k-points) and 51 s (32 k-points) on 4 vCPUs (AMD EPYC).", "G₀W₀@r²SCAN quasiparticle energies with their ground state (8 atoms, 108 k-points, 545 bands, 100 eV screening cutoff): 4.6 min on 16 vCPUs (Intel Xeon).", "r²SCAN+rVV10 single point with band energies, 2 runs (8 atoms, 75 k-points): 7 s (bands at 17 k-points) and 8 s (bands at 6 k-points) on 4 vCPUs (AMD EPYC).", "G₀W₀@r²SCAN quasiparticle energies without the basis correction, with their ground state (8 atoms, 108 k-points, 545 bands, 100 eV screening cutoff): 61 s on 16 vCPUs (Intel Xeon).", "G₀W₀@r²SCAN quasiparticle energies with the basis correction, with their ground state (8 atoms, 108 k-points, 340 bands, 100 eV screening cutoff): 56 s on 16 vCPUs (Intel Xeon).", "r²SCAN single point, 2 runs (8 atoms): 8 s (75 k-points) and 12 s (200 k-points) on 4 vCPUs (AMD EPYC).", "r²SCAN single point with band energies, 2 runs (8 atoms, 75 k-points): 7 s (bands at 27 k-points) and 10 s (bands at 49 k-points) on 4 vCPUs (AMD EPYC).", "r²SCAN+SOC single point with band energies (8 atoms, 75 k-points, with a search for the band edges over many further k-points): 13 s on 16 vCPUs (AMD EPYC).", "Together these used 1.9 vCPU-hours."]}}